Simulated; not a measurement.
{"formula": "Ga2Se3", "space_group": "Cc", "property": "the band gap in LAK, TASK, mTASK or HLE17, semilocal stand-ins for a hybrid", "method": {"name": "a meta-GGA made for gaps, starting from the crystal as relaxed in r²SCAN", "program": "VASP 6.6.1", "settings": {"functional": "LAK"}, "run_in": "LAK", "in_general": "Each meta-GGA is self-consistent on the ground state's structure and magnetic order, without spin–orbit coupling. In our tests against measured gaps, mean errors for s–p semiconductors and wide-gap insulators were: TASK +0.1 and −0.5 eV, mTASK +0.4 and +0.5, LAK −0.2 and −2.4, HLE17 −0.3 and −1.7, and r²SCAN −0.6 and −2.5. All were low for oxides with empty d shells, and TASK averaged −0.7 in oxides and fluorides. VASP gives the levels, and our own scripts find the band edges. Any check in GPAW calls Libxc through a wrapper of our own for LAK and HLE17, and makes some of its PAW files afresh."}, "values": {"band_gap_in_LAK_in_eV": 1.96, "excess_of_the_least_direct_gap_over_the_band_gap_in_LAK_in_eV": 0}, "structure": {"cell": {"a": 6.727, "b": 11.829, "c": 6.696, "beta": 108.6}, "sites": [["Ga", "4a", 0, 0.085, 0], ["Ga", "4a", 0.032, 0.2514, 0.5036], ["Se", "4a", 0.1342, 0.4146, 0.3631], ["Se", "4a", 0.145, 0.2565, 0.8898], ["Se", "4a", 0.1617, 0.0782, 0.3849]], "relaxed_in": "r²SCAN", "starting_structure": "a measured one from the Crystallography Open Database"}, "notes_on_the_results": {"notes": ["Band gap in LAK, by VASP, on the structure that r²SCAN gave: 1.96 eV, direct, at Γ.", "Band gap in r²SCAN itself, by our DFT code in the ground state: 1.62 eV, direct, at Γ."]}, "run_times": {"this_calculation": ["VASP, LAK ground state and band-edge search (10 atoms, 36 k-points): 1.8 min on 16 vCPUs (Intel Xeon)."]}}